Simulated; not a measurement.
{"formula": "BaSr2CaGa", "space_group": "P4/mmm", "property": "Bader charges", "method": {"name": "r²SCAN, with Bader's analysis of the density", "program": "our DFT code", "known_error": "In our tests on over 100 crystals, our DFT code's and VASP's mean charges of an element differed by 0.01 e in the median, and by about 0.3 e at most, in perchlorates, where our DFT code's match a calculation with all the electrons."}, "notes": ["A Bader charge is not an oxidation state: in a salt it's usually smaller, and in an alloy it also counts how the atoms share the space.", "Our own script averages the atoms' charges, and gives any maximum of the density on a bond between two like atoms of a non-metal or metalloid to those atoms."], "caution": "Some of these results are doubtful; see the notes after them.", "values": {"mean_charges_e": null}, "structure": {"cell": {"a": 6.344, "c": 6.046}, "sites": [["Ba", "1a", 0, 0, 0], ["Sr", "2e", 0, 0.5, 0.5], ["Ca", "1c", 0.5, 0.5, 0], ["Ga", "1d", 0.5, 0.5, 0.5]], "relaxed_in": "r²SCAN", "starting_structure": "a calculated one from the Alexandria database"}, "ground_state": {"method": "r²SCAN", "program": "our DFT code", "energy_above_hull_meV_per_atom": 97, "magnetic_order": "ferromagnetic", "kind_of_order_is_decided_in_this_method": false}, "notes_on_the_results": {"notes": ["A run for this analysis departs from the ground state's: a moment differs by 1.05 μB. So one of the two isn't converged, or they are in different states. For that reason its figures, which follow, don't count as the crystal's values.", "Bader charges, in e, as each element's mean: Ba +0.26, Sr +1.08, Ca +0.96 and Ga −3.37.", "The atoms' regions have mean volumes, in Å³, of: Ba 62.7, Sr 31.7, Ca 30.0 and Ga 87.2.", "The remaining notes are on the crystal's structure and ground state.", "The magnetic order is undecided, since a rougher run with opposed spins, which are slight within the atomic spheres, ended near or below parallel spins and wasn't followed up. DFT often gives a metal weak moments that the real one lacks, so this one's may not be real."]}, "run_times": {"this_property": ["Our DFT code, r²SCAN single point with Bader charges, 2 runs (5 atoms, 360 k-points, spin-polarised): 82 s to 2.2 min each on 4 vCPUs (Intel Xeon)."]}}